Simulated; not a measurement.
{"formula": "NbCoRhZn", "space_group": "F-43m", "property": "orbital make-up of the electronic states", "method": {"name": "r²SCAN, with Löwdin's projections of the states", "program": "our DFT code", "known_error": "In our tests on 61 crystals, our DFT code and VASP agreed within 0.05 eV on a centre and 1 point on a share nine times in ten, but another choice of orbitals often changes a share by 10 to 60% of itself, and typically moves a centre by 0.1 eV, or by 0.3 for an early metal's d and 0.7 for a metal's p."}, "notes": ["Our DFT code projects the states on free atoms' orbitals, made orthogonal by Löwdin's method, and our own script averages over energy, so counts and shares are approximate.", "A shell's centre is the mean energy of the middle 80% of its filled states, over all its element's atoms, and its marks are the means around their 10% and 90% points. Its count includes its share of the bonds, so a formally empty shell has one too.", "In our tests against measurement (in arXiv:1505.05245 and arXiv:2007.11150), r²SCAN put the d states of Zn and Cd 1.6 to 3.2 eV too high.", "Energies are from the Fermi level, and states are counted down to −12 eV, or −17 for Nb 4d and Zn 3d. A shell may have gaps between its marks, so its centre is a mean and needn't be a level. Weight in a distant band can pull a mark far out, and the centre too.", "Densities of states are of both spins, and are converged to about 5%, except beside narrow peaks and in dips. Those at the Fermi level are averaged over about 0.1 eV, so beside a steep edge they take in its tail.", "The rest of the states lies in shells that aren't named, such as most elements' outer s, or in no orbital, as between the atoms. Most metals' empty p shells aren't projected on, so their neighbours' counts and shares take in part of that weight.", "The remaining notes are on the crystal's structure and ground state.", "r²SCAN puts the magnetic metals Cr, Fe and Co too low in energy beside many of their compounds, so one that has been made can seem unstable, most of all where that element is among its competing phases.", "r²SCAN can give a metal moments that are too large, or that the real one lacks, and can choose the wrong order."], "values": {"filled_shells": {"Nb 4d": {"electrons_per_atom": 4.4, "centre_eV": -3.05, "lower_mark_eV": -5.8, "upper_mark_eV": -0.8}, "Co 3d": {"electrons_per_atom": 7.8, "centre_eV": -2.38, "lower_mark_eV": -4.1, "upper_mark_eV": -1.0}, "Rh 4d": {"electrons_per_atom": 8.4, "centre_eV": -3.28, "lower_mark_eV": -5.3, "upper_mark_eV": -1.5}, "Zn 3d": {"electrons_per_atom": 9.9, "centre_eV": -7.26, "lower_mark_eV": -7.4, "upper_mark_eV": -6.6}}, "states_at_the_fermi_level_per_eV_per_atom": 0.41, "mean_states_per_eV_per_atom_in_ranges_from_the_fermi_level": {"−1.5 to 0 eV": 0.72, "−0.3 to 0 eV": 0.32, "0 to 0.3 eV": 0.45, "0 to 1.5 eV": 0.66}, "shares_at_the_fermi_level_percent": {"Nb 4d": 37, "Rh 4d": 22, "Co 3d": 18, "Zn 3d": 1, "the rest": 23}, "states_at_the_fermi_level_per_eV_per_atom_of_its_element": {"Nb 4d": 0.6, "Co 3d": 0.29, "Rh 4d": 0.36, "Zn 3d": 0.008}}, "structure": {"cell": {"a": 6.062}, "sites": [["Nb", "4a", 0, 0, 0], ["Co", "4c", 0.25, 0.25, 0.25], ["Rh", "4d", 0.75, 0.75, 0.75], ["Zn", "4b", 0.5, 0.5, 0.5]], "relaxed_in": "r²SCAN", "starting_structure": "a calculated one from the Open Quantum Materials Database"}, "ground_state": {"method": "r²SCAN", "program": "our DFT code", "energy_above_hull_meV_per_atom": 25, "magnetic_order": "antiferromagnetic"}, "notes_on_the_results": {"notes": ["Within 1.5 eV of the Fermi level the density of states, per eV and atom and averaged over about 0.1 eV, is highest (1.33) at −1.45 eV. Within 1.5 eV of the Fermi level it is lowest (0.19) at +0.65 eV."]}, "run_times": {"this_property": ["Our DFT code, r²SCAN single point with density of states (8 atoms, 384 k-points, 2,475-point k-mesh for the density of states, spin-polarised): 1.8 min on 16 vCPUs (Intel Xeon)."]}}